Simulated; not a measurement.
{"formula": "CaFe2AsP", "space_group": "I4mm", "property": "electric field gradients and quadrupole couplings", "method": {"name": "r²SCAN", "program": "dft", "known_error": "In our tests on 74 crystals, none a known magnet or with a U, 83 quadrupole couplings lay typically 10% from the measured ones, but small ones can be far off, and in four salts with nearly degenerate d orbitals Fe's Mössbauer splittings were mostly 1.6 to 3 times too large."}, "notes": ["The gradients are for atoms at rest. Vzz is the tensor's principal value of largest size. A coupling is the size of eQVzz/h, for the isotope's tabulated quadrupole moment Q (Stone, IAEA, INDC(NDS)-0833, 2021).", "The gradients are those of the magnetic state, whose order, uneven filling of the orbitals or slight distortion can give a site a gradient or an asymmetry that the structure's symmetry forbids. Where it makes a site's atoms differ, the largest is given. An NQR line leaves out the hyperfine field of that order, which would split it.", "The remaining notes are on the crystal's structure and ground state.", "r²SCAN puts the magnetic metals Cr, Fe and Co too low in energy beside many of their compounds, so one that has been made can seem unstable, most of all where that element is among its competing phases.", "In square sheets of Fe in tetrahedra, r²SCAN gives moments that are too large, and often a gap. Real crystals with such sheets are mostly metals, with smaller moments or, as in FeSe and LiFeAs, no magnetic order.", "r²SCAN can give a metal moments that are too large, or that the real one lacks, and can choose the wrong order."], "caution": "Some of these results are doubtful; see the notes after them.", "values": {"sites": {"Ca": {"Vzz_1e21_V_per_m2": 0.55, "asymmetry": 1.0, "isotope": "43Ca", "quadrupole_coupling_size_MHz": 0.539, "highest_NQR_line_MHz": 0.103}, "Fe": {"Vzz_1e21_V_per_m2": 2.98, "asymmetry": 0.77}, "As": {"Vzz_1e21_V_per_m2": -3.12, "asymmetry": 0.57, "Vzz_axis": "at right angles to c", "isotope": "75As", "quadrupole_coupling_size_MHz": 23.4, "highest_NQR_line_MHz": 12.3}, "P": {"Vzz_1e21_V_per_m2": -0.79, "asymmetry": 0.79}}}, "structure": {"cell": {"a": 3.843, "c": 11.767}, "sites": [["Ca", "2a", 0, 0, 0], ["Fe", "4b", 0, 0.5, 0.239], ["As", "2a", 0, 0, 0.3621], ["P", "2a", 0, 0, 0.6343]], "relaxed_in": "r²SCAN", "starting_structure": "a calculated one from the Open Quantum Materials Database"}, "ground_state": {"method": "r²SCAN", "program": "dft", "energy_above_hull_meV_per_atom": 47, "magnetic_order": "antiferromagnetic"}, "notes_on_the_results": {"notes": ["By Löwdin's projections, As's p orbital along the axis of Vzz holds 1.39 electrons, and the two across it 1.34 each on average. These counts move charge from anions to cations, so they compare only between sites with like neighbours, and to about 0.03 electron. In our tests an imbalance of under 0.2 electron followed the gradient poorly.", "At Ca, Fe and P, a coarser mesh of k-points may change the gradient by up to a quarter, or by 0.04 × 10²¹ V/m² where it is small.", "Where the asymmetry is near 1, Vzz's sign and axis say little.", "The remaining notes are on the crystal's structure and ground state.", "In its magnetic order, a distortion strains the crystal by up to 1.8%, which is averaged out in the structure that is given."]}, "run_times": {"this_property": ["r²SCAN single point with electric field gradients, 2 runs (10 atoms, spin-polarised): 1.8 min (1,152 k-points) and 2.5 min (2,200 k-points) on 16 vCPUs (AMD EPYC).", "r²SCAN single point (10 atoms, 504 k-points, spin-polarised): 56 s on 16 vCPUs (AMD EPYC).", "Together these used 84 vCPU-minutes."]}}